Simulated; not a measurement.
{"formula": "LaPt4Zn", "space_group": "Cmmm", "property": "electric field gradients and quadrupole couplings", "method": {"name": "r²SCAN", "program": "dft", "known_error": "These runs use's own PAW data, which differ from the ground state's."}, "notes": ["The gradients are for atoms at rest. Vzz is the tensor's principal value of largest size. A coupling is the size of eQVzz/h, for the isotope's tabulated quadrupole moment Q (Stone, IAEA, INDC(NDS)-0833, 2021). A site's number counts its element's sites in the structure's order.", "Spin–orbit coupling is left out, which can move the gradients at and beside Pt. In our tests it moved some heavy elements' by next to nothing, and Bi's in Bi₂Se₃ by over half."], "caution": "Some of these results are doubtful; see the notes after them.", "structure": {"cell": {"a": 5.534, "b": 8.949, "c": 4.432}, "sites": [["La", "2a", 0, 0, 0], ["Pt", "4f", 0.25, 0.25, 0.5], ["Pt", "4i", 0, 0.3345, 0], ["Zn", "2c", 0.5, 0, 0.5]], "relaxed_in": "r²SCAN", "starting_structure": "a guess, made by putting other elements into another crystal's structure, and relaxing or resizing it with learned potentials"}, "values": {"sites": {"La": {"Vzz_1e21_V_per_m2": 15.6, "asymmetry": 0.25, "isotope": "139La", "quadrupole_coupling_size_MHz": 77.6, "highest_NQR_line_MHz": 16.5}, "Pt1": {"Vzz_1e21_V_per_m2": 23.0, "asymmetry": 0.61, "Vzz_axis": "at 54° to its shortest bond (to Zn)"}, "Pt2": {"Vzz_1e21_V_per_m2": -20.4, "asymmetry": 0.13, "Vzz_axis": "along c"}, "Zn": {"Vzz_1e21_V_per_m2": 6.92, "asymmetry": 0.9, "isotope": "67Zn", "quadrupole_coupling_size_MHz": 20.4, "highest_NQR_line_MHz": 5.49}}}, "ground_state": {"method": "r²SCAN", "program": "dft", "energy_above_hull_meV_per_atom": 0, "magnetic_order": "none"}, "notes_on_the_results": {"notes": ["By Löwdin's projections in the DFT code, Pt1's d orbitals hold 9.08 electrons, and dxy + dx²−y² − (dxz + dyz)/2 − dz² is −0.18, with z along the axis of Vzz; Pt2's d orbitals hold 9.09 electrons, and dxy + dx²−y² − (dxz + dyz)/2 − dz² is +0.12, with z along the axis of Vzz. These counts move charge from anions to cations, so they compare only between sites with like neighbours, and to about 0.03 electron. A positive imbalance makes Vzz more positive, but uneven p orbitals, which aren't counted, often outweigh it.", "The gradient at Pt1 and Pt2 is what is left of large parts that cancel.", "At La and Zn, a coarser mesh of k-points may change the gradient by up to a quarter, or by 0.04 × 10²¹ V/m² where it is small.", "We haven't compared a gradient at Pt1 and Pt2 with measurement, so the known error doesn't cover it.", "Where the asymmetry is near 1, Vzz's sign and axis say little.", "The remaining notes are on the crystal's structure and ground state.", "Learned potentials relaxed some other structures of this formula and put them higher, and DFT didn't calculate them, so one may still be lower."]}, "run_times": {"this_property": ["r²SCAN single point with electric field gradients (6 atoms, 3,510 k-points): 52 s on 4 vCPUs (Intel Xeon).", "r²SCAN single point with electric field gradients on a coarser k-mesh as a check (6 atoms, 1,728 k-points): 28 s on 4 vCPUs (Intel Xeon).", "r²SCAN single point (6 atoms, 768 k-points): 28 s on 4 vCPUs (AMD EPYC).", "Together these used 7.2 vCPU-minutes."]}}